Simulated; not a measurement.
{"formula": "LaH2", "space_group": "Fm-3m", "property": "relaxed structure and ground state", "method": {"name": "PBE0", "program": "dft", "in_general": "The crystal is relaxed with density functional theory in a plane-wave PAW code, using PBE0, a hybrid functional with a quarter of exact exchange, with spin. DFT starts from a learned potential's guess (PET-MAD or PET-OMat) where that lies near the starting structure, and from the starting structure too where the guess goes far. A few collinear magnetic orders are tried wherever a moment survives, and the relaxation keeps the starting symmetry unless such an order lowers it. All this is at 0 K, for perfectly ordered crystals, without zero-point energy, spin–orbit coupling, a Hubbard U or long-range dispersion forces. Here r²SCAN relaxes each crystal first and searches its magnetic orders. PBE0 then relaxes it again on a coarser k-mesh, and its energy is corrected to the usual mesh by the change that r²SCAN shows between the two. In HSE06, where we tested it, that leaves an error of about 2 meV per atom in an insulator, and up to 20 in a metal. Where both functionals give a crystal no moments and a gap of over 0.15 eV, and r²SCAN shows that the coarser mesh displaces its structure, that is corrected in the same way."}, "notes": ["PBE0 began from r²SCAN's result, and ran on a coarser k-mesh. Its energy is corrected to the usual mesh by the change that r²SCAN shows between the two, which in a metal leaves it uncertain by 5 to 20 meV per atom."], "values": {"volume_Å3_per_atom": 15.06, "density_g_per_cm3": 5.18, "formation_energy_eV_per_atom": -0.753, "band_gap_eV": 0.0, "magnetic_order": "none"}, "structure": {"cell": {"a": 5.654}, "sites": [["La", "4a", 0, 0, 0], ["H", "8c", 0.25, 0.25, 0.25]], "relaxed_in": "PBE0", "starting_structure": "a measured one from the Crystallography Open Database", "before_relaxation": {"space_group": "Fm-3m", "cell": {"a": 5.658}, "sites": [["La", "4a", 0, 0, 0], ["H", "8c", 0.25, 0.25, 0.25]]}}, "measured": ["Measured at an unlisted temperature: a = 5.658 Å (Zeitschrift für Physikalische Chemie (Frankfurt Am Main) 114, 45, 1979; COD 1538926). The relaxed volume is 0.2% smaller."], "notes_on_the_results": {"notes": ["Relaxed LaH₂: space group Fm-3m, 3 atoms in the primitive cell, 15.06 Å³ per atom, 5.18 g/cm³", "Neighbours: La has 8 H at 2.45 Å and 12 La at 4.00 Å [LaH₈ cube]. H has 4 La at 2.45 Å.", "Formation energy: −0.753 eV per atom, from double hcp La (space group P6_3/mmc) and H₂ molecules.", "Magnetism: no moments. No lower state with moments came from a search in r²SCAN.", "r²SCAN had relaxed the crystal to 15.16 Å³ per atom.", "Band gap (PBE0): none, so it is a metal."]}, "run_times": {"this_calculation": ["r²SCAN single point, 6 runs (3 atoms): from 4 s (9×9×9 k-mesh, light settings) to 5 s (17×17×17 k-mesh) on 4 vCPUs, summing to 28 s.", "r²SCAN relaxation, 2 runs (3 atoms): 3 s (9×9×9 k-mesh, 4 steps) and 10 s (17×17×17 k-mesh, 5 steps) on 4 vCPUs (AMD EPYC).", "PBE0 relaxation (3 atoms, 8×8×8 k-mesh, 4 steps): 44 s on 16 vCPUs (Intel Xeon).", "Together these used 14 vCPU-minutes."]}}